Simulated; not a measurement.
{"formula": "BaMo4O8(PO4)2", "space_group": "I-42m", "property": "point defect", "of": {"defect": "C on O's site", "site": ["O", "8i", 0.1291, 0.1291, 0.5865]}, "method": {"name": "HSE06 supercell at one k-point, with the atoms held where r²SCAN left them after a search in PBEsol, and corrected for its size", "program": "VASP 6.6.1, with our DFT code for the band gap and the permittivities, and pydefect 0.10.1 for the correction"}, "notes": ["Only the nearest neighbours are listed, so longer bonds may be left out.", "The remaining notes are on the crystal's structure and ground state.", "The gap in r²SCAN is typically 20 to 30% too narrow, by our tests."], "caution": "Some of these results are doubtful; see the notes after them.", "structure": {"cell": {"a": 7.475, "c": 11.254}, "sites": [["Ba", "2a", 0, 0, 0], ["Mo", "8i", 0.1219, 0.1219, 0.3697], ["P", "4c", 0, 0.5, 0], ["O", "8i", 0.1291, 0.1291, 0.5865], ["O", "8i", 0.1411, 0.1411, 0.2211], ["O", "16j", 0.1144, 0.3744, 0.9222]], "relaxed_in": "r²SCAN", "starting_structure": "a measured one from the Crystallography Open Database"}, "values": {"host_band_gap_eV": 3.21, "stable_charges": [0, -1, -2], "further_charges_may_be_stable": true, "transition_levels": [{"charges": "0/-1", "above_valence_band_eV": 2.22, "below_conduction_band_eV": 0.99}, {"charges": "-1/-2", "above_valence_band_eV": 3.11, "below_conduction_band_eV": 0.1}]}, "ground_state": {"method": "r²SCAN", "program": "our DFT code", "energy_above_hull_meV_per_atom": 0, "magnetic_order": "none"}, "notes_on_the_results": {"notes": ["Charges from 0 to −2 were calculated, in a supercell of 92 atoms whose images lie 10.6 Å apart. There, at one mean-value k-point, away from Γ, VASP relaxed eleven defect structures with PBEsol, and then, with r²SCAN, the best at each charge that the defect held. A relaxation stops, often at its first step in the second functional, once it is predicted to gain under 4 meV more in the first or 8 meV in the second, and that gain is counted. One that runs out of steps may have up to 50 meV left. The size correction (after Kumagai and Oba) uses a static permittivity of 7.6 to 9.0 by axis. Of three sites it is on the one that is lowest at a charge of −2, by 0.91 and 0.94 eV in PBEsol. Its other charges were started only there, and on another site its levels may differ.", "VASP then ran HSE06 on three of the defect's structures and on the perfect cell, with the atoms held. Those are the states that were stable in r²SCAN or might become so, and the hybrid hasn't tested any other charge. The valence-band top is the perfect cell's highest level, moved by r²SCAN's step from its k-point to the true top, and the gap of 3.2 eV is HSE06's by our DFT code.", "As the Fermi level rises through the gap, the defect's charge goes from 0 to −1, then −2. (0/−1) lies 2.22 eV above the valence-band top and 0.99 eV below the conduction-band bottom. (−1/−2) lies 3.11 eV above the valence-band top and 0.10 eV below the conduction-band bottom. No positive state was found to be stable in the gap.", "Counting from the valence-band top, the study from r²SCAN's energies, in the same gap, has (0/−1) at 2.26 eV; (−1/−2) at 3.07 eV.", "At a charge of −2, it has 3 Mo at 1.95 to 2.18 Å, where O had 2 Mo at 1.94 Å. At a charge of −1, with one unpaired electron and 84% of the atoms' spin on two Mo and one C, it has 2 Mo at 1.92 Å, where O had 2 Mo at 1.94 Å. At a charge of 0, it has 2 Mo at 1.87 Å, where O had 2 Mo at 1.94 Å, and lies 0.3 Å off the site.", "No run was made at a positive charge, since the search stops where PBEsol shows no level of the defect's own for more holes, so such a state isn't ruled out. That near the conduction-band bottom, and at so high a charge, (−1/−2) may not lie in the gap at all, given the error of the correction for the cell's size. Not every starting structure settled in the search for a distortion that traps a hole at a charge of −2, so a lower state at a charge of −1 may have been missed.", "In the study in r²SCAN, the last electron at a charge of −2 is bound hardly more deeply, if at all, than one that traps itself in the perfect crystal, which gains 0.57 eV with its self-interaction avoided. So it may belong or pass to the host, and that charge may not be stable. In such a compound of Mo, HSE06's gap may be too wide as well as too narrow, and the levels' depths err with it."], "on_the_method": {"known_error": "Only two deep acceptors' levels were checked, which were 0.06 and 0.13 eV deeper than measured."}}, "run_times": {"this_property": ["Our DFT code, r²SCAN single point (23 atoms, 3×3×3 k-mesh): 10 s on 4 vCPUs (AMD EPYC).", "Our DFT code, HSE06 single point with band energies (23 atoms, 3×3×3 k-mesh, bands at 5 k-points): 2.1 min on 16 vCPUs (AMD EPYC).", "Our DFT code, r²SCAN single point with band energies (23 atoms, 75 k-points, bands at 4 k-points): 17 s on 4 vCPUs (AMD EPYC).", "Our DFT code, r²SCAN DFPT Γ-point phonons, permittivity and Born charges with their ground state (23 atoms, 75 k-points, further k-points of its own for the field's response): 71 s on 16 vCPUs (AMD EPYC).", "pydefect, finite-size charge corrections, 20 runs: 1 to 6 s each on 4 vCPUs (AMD EPYC), summing to 62 s.", "Its runs, timed or not, include those on the perfect crystal, and the semilocal search for the defect's structures."]}}